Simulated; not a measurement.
{"formula": "V4Ni2N", "space_group": "Fd-3m", "property": "dilute substitutional solute", "of": {"solute": "Mo"}, "method": {"name": "r²SCAN supercell, relaxed in a fixed cell and corrected for its strain", "program": "dft", "known_error": "In pure non-magnetic metals, plain r²SCAN missed 22 measured heats of solution by 0.13 eV on average and up to 0.5, 32 changes of volume by 0.6 Å³ and up to 3.8, with transition metals' the worst, and 18 bindings with a vacancy by 0.07 eV and up to 0.2, and all three heats at saturation were 0.3 to 0.7 eV too high; no compound was checked; no magnet was checked in this functional."}, "notes": ["An element's sites are numbered in the order in which the structure lists them."], "caution": "The crystal's structure or ground state is in some doubt; see the notes after the results.", "structure": {"origin_choice": 2, "cell": {"a": 10.782}, "sites": [["V", "16c", 0, 0, 0], ["V", "48f", 0.4435, 0.125, 0.125], ["Ni", "32e", 0.2067, 0.2067, 0.2067], ["N", "16d", 0.5, 0.5, 0.5]], "relaxed_in": "r²SCAN", "starting_structure": "a calculated one from the Materials Project"}, "values": {"heat_of_solution_from_its_element_eV": null, "heat_of_solution_at_saturation_eV": null, "change_of_volume_Å3_per_solute_atom": null}, "ground_state": {"method": "r²SCAN", "program": "dft", "energy_above_hull_meV_per_atom": 0, "magnetic_order": "antiferromagnetic"}, "notes_on_the_results": {"notes": ["One atom of Mo took the place of one of V or Ni or N in an antiferromagnetic supercell of 112 atoms that repeats every 10.8 Å, and the atoms were relaxed in the fixed cell. Each of eight unlike sites was calculated.", "With the Mo on V2 or V2, a check fails. It changes the moments of atoms over 5.1 Å away by up to 0.3 μB, so the supercell has left the crystal's magnetic state. With the Mo on V2, a check fails. It changes the moments of atoms over 5.1 Å away by up to 0.7 μB, so the supercell has left the crystal's magnetic state. So the numbers below are only as calculated, and none counts as a value.", "Its heat of solution on V2 is 0.24 eV, counted from bcc Mo (space group Im-3m). That is for the growth of the host that favours the solute most, with a chemical potential, counted from the element at 0 K, of −0.34 eV for V, in equilibrium with solid V₂N from the Materials Project and solid VNi₃ from the Materials Project. The heat would be 0.25 eV on V2, 0.25 eV on V2, 0.25 eV on V2, 0.45 eV on V1, 1.37 eV on Ni, 1.39 eV on Ni and 4.33 eV on N, in the growth that favours each. So those differences needn't be site preferences. The Mo prefers the site of V2 to that of Ni by 1.39 eV where the host is grown poorest in V, the site of V2 to that of Ni by 0.86 eV where it is poorest in Ni, and the site of V2 to that of Ni by 1.09 eV where it is poorest in N. At saturation the heat on V2 is 0.27 eV, with chemical potentials, counted from the elements at 0 K, of −0.03 eV for Mo and −0.34 eV for V, in equilibrium with solid V₂N from the Materials Project, solid V₂Mo₇ (structure by analogy) and solid VNi₃ from the Materials Project. That heat depends on how stable solid V₂Mo₇ really is, for which only a predicted structure was used. The higher the heat at saturation, the less dissolves.", "With the Mo on V2, relaxing moves the nearest atoms: 2 N by 0.05 Å outwards. The Mo ends 0.07 Å off the site, and as nearest neighbours has 2 N at 2.07 Å. By the cell's stress and the host's bulk modulus, each atom of Mo would swell the crystal by 2.4 Å³, or 21% of a mean atom's volume. The solute is set against the supercell relaxed without it, which lies 0.03 eV under the undistorted crystal. The Mo has next to no moment.", "On V2 the Mo would change the volume by +2.4 Å³, and has 2 N at 2.07 Å. On V1 it would change the volume by +2.7 Å³, and has 6 Ni at 2.39 Å and 6 V at 2.77 to 2.85 Å.", "With the Mo on Ni or Ni, a check fails. It changes the moments of atoms over 5.0 Å away by up to 1.0 μB, so the supercell has left the crystal's magnetic state. With the Mo on N, a check fails. It changes the moments of atoms over 5.4 Å away by up to 0.7 μB, so the supercell has left the crystal's magnetic state. That bears only on a much dearer site's figure.", "No site between the atoms was calculated. Each cell was relaxed again after the Mo had been pushed 0.3 Å off its place, so that no symmetry could hold it. That lowered the cell's energy by 0.03 eV for the lone Mo on V2, and the results above are for that form. A lower form may still have been missed. Zero-point motion and the entropy of vibrations are left out.", "The remaining notes are on the crystal's structure and ground state.", "DFT often gives a metal weak moments that the real one lacks, so this one's may not be real.", "In its magnetic order, a distortion shifts atoms by up to 0.05 Å, which is averaged out in the structure that is given."]}, "run_times": {"this_property": ["Choice of a supercell, 2 runs: 1 to 2 s each on 16 vCPUs.", "r²SCAN single point, 21 runs (spin-polarised): from 2.7 min (56 atoms, 216 k-points) to 23 min (112 atoms, 3×3×3 k-mesh) on 16 vCPUs (AMD EPYC), summing to 4.3 h.", "r²SCAN single point, 16 runs (112 atoms, 108 k-points, spin-polarised): 12 to 55 min each on 32 vCPUs, summing to 7.1 h.", "r²SCAN relaxation in a fixed cell, 25 runs (112 atoms, 3×3×3 k-mesh, spin-polarised): from 9.6 min (4 steps) to 1.7 h (16 steps) on 16 vCPUs (AMD EPYC), summing to 14 h.", "Together these used 515 vCPU-hours.", "Its runs, timed or not, include those on the perfect crystal, but not any shared ones behind its elements' energies and its competing phases."]}}